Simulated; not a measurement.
{"formula": "CuGaGeS4", "space_group": "I-4", "property": "band gap under pressure", "method": {"name": "r²SCAN, from cells of slightly less and more volume with the shape and atoms relaxed, at 0 K", "program": "dft", "known_error": "In our tests of r²SCAN on nine mostly stiff crystals without moments, the gap's dE/d ln V was on average 1.0 eV from the measured one and its dE/dP 7 meV per GPa, though a soft crystal's error per GPa can be many times that."}, "notes": ["The remaining notes are on the crystal's structure and ground state.", "r²SCAN puts Cu's and Ag's filled d levels too high, so such a compound's gap is typically 0.6 to 1.1 eV too narrow, and can close."], "caution": "Some of these results are doubtful; see the notes after them.", "values": {"gap_slope_with_pressure_meV_per_GPa": null, "gap_slope_with_log_volume_eV": null, "least_direct_gap_slope_with_log_volume_eV": null, "hydrostatic_bulk_modulus_GPa": 52.4}, "structure": {"cell": {"a": 5.246, "c": 10.254}, "sites": [["Cu", "2a", 0, 0, 0], ["Ga", "2c", 0, 0.5, 0.25], ["Ge", "2b", 0, 0, 0.5], ["S", "8g", 0.2367, 0.2533, 0.6278]], "relaxed_in": "r²SCAN", "starting_structure": "a calculated one, made by putting other elements into a structure from the Materials Project or the Crystallography Open Database and relaxing it with the learned potential PET-OMat"}, "ground_state": {"method": "r²SCAN", "program": "dft", "energy_above_hull_meV_per_atom": 2, "band_gap_eV": 1.92, "magnetic_order": "none"}, "notes_on_the_results": {"notes": ["With 2% less and more volume (steps of 0.02 in ln V), and the shape and atoms relaxed, the pressure changes by +1.09 and −1.00 GPa, which is a bulk modulus of 52.4 GPa. Each 1% of volume changes a by 0.36% and c by 0.27%.", "The r²SCAN gap changes by +89 meV when squeezed and by −105 meV when stretched. Those make no single slope. The squeezed side alone gives a dE/d ln V of −4.46 eV and the stretched side −5.24, and neither counts as a result.", "The least direct gap changes by +95 meV when squeezed and by −105 meV when stretched. Those make no single slope. The squeezed side alone gives a dE/d ln V of −4.74 eV and the stretched side −5.24, and neither counts as a result."]}, "run_times": {"this_property": ["r²SCAN relaxation in a fixed cell, 5 runs (7 atoms, 245 k-points): from 14 s (1 step) to 37 s (4 steps) on 4 vCPUs (AMD EPYC), summing to 2.0 min.", "r²SCAN single point with band energies, 3 runs (7 atoms, 75 k-points, bands at 24 k-points): 9 s each on 4 vCPUs (AMD EPYC), summing to 27 s.", "Together these used 9.9 vCPU-minutes."]}}